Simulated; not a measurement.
{"formula": "YAg2ScO4", "space_group": "P-3m1", "property": "elastic stiffness", "method": {"name": "r²SCAN, from the stresses under strains of about 1% with the atoms relaxed, at 0 K", "program": "dft", "known_error": "In our tests of r²SCAN on semiconductors and insulators without moments, the bulk modulus was typically 6% from the measured one (167 crystals), and the shear modulus 4%, mostly too high (57)."}, "notes": ["The constants are the independent ones, in Voigt's notation, with x along a and y in the plane of a and b.", "The first three moduli are a polycrystal's, as Hill's means of Reuss's and Voigt's bounds, and they give the sound speeds and the Debye temperature. The hydrostatic bulk modulus is a single crystal's, in the limit of zero pressure. The minimum conductivity is Cahill's estimate of what vibrations alone would carry in the same solid fully disordered, at high temperature, and isn't the crystal's.", "An elastically stable crystal can still have unstable vibrations.", "The remaining notes are on the crystal's structure and ground state.", "r²SCAN puts Cu's and Ag's filled d levels too high, so such a compound's gap is typically 0.8 to 1.5 eV too narrow, and can close."], "caution": "Some of these results are doubtful; see the notes after them.", "structure": {"cell": {"a": 3.357, "c": 12.421}, "sites": [["Ag", "2d", "1/3", "2/3", 0.2561], ["Y", "1a", 0, 0, 0], ["Sc", "1b", 0, 0, 0.5], ["O", "2d", "1/3", "2/3", 0.0898], ["O", "2d", "1/3", "2/3", 0.4225]], "relaxed_in": "r²SCAN", "starting_structure": "a calculated one from the Open Quantum Materials Database"}, "values": {"bulk_modulus_GPa": 123, "shear_modulus_GPa": 32.9, "young_modulus_GPa": 90.6, "poisson_ratio": 0.38, "elastically_stable": true, "elastic_constants_GPa": {"C11": 187, "C12": 67.4, "C13": 82.5, "C33": 305, "C44": 9.8, "C14": -0.8}, "density_g_per_cm3": 5.67, "hydrostatic_bulk_modulus_GPa": 120, "bulk_modulus_bounds_GPa": [120, 127], "shear_modulus_bounds_GPa": [20.0, 45.7], "universal_anisotropy_index": 6.5, "bulk_over_shear_modulus": 3.75, "young_moduli_along_x_y_z_GPa": [153, 153, 251], "linear_compressibilities_along_x_y_z_per_TPa": [3.47, 3.47, 1.4], "longitudinal_sound_speed_km_per_s": 5.43, "transverse_sound_speed_km_per_s": 2.41, "mean_sound_speed_km_per_s": 2.72, "debye_temperature_K": 327, "minimum_lattice_thermal_conductivity_W_per_m_K": 0.93}, "ground_state": {"method": "r²SCAN", "program": "dft", "energy_above_hull_meV_per_atom": 41, "magnetic_order": "none"}, "notes_on_the_results": {"notes": ["The crystal is so anisotropic that its polycrystal's shear modulus, and what follows from that, is only a rough guide."]}, "run_times": {"this_property": ["r²SCAN relaxation in a fixed cell for the elastic constants, 4 runs (8 atoms, 225 k-points): from 5 s (3 steps) to 15 s (4 steps) on 16 vCPUs, summing to 43 s.", "r²SCAN relaxation in a fixed cell for the elastic constants (8 atoms, 225 k-points, 1 step): 10 s on 4 vCPUs (Intel Xeon).", "Together these used 12 vCPU-minutes."]}}